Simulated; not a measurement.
{"formula": "Na3Mn2TaSe6", "space_group": "C2/m", "property": "effective masses", "method": {"name": "r²SCAN without spin–orbit coupling or phonons, as the bare bands' conductivity masses, averaged over each edge's carriers at 300 K", "program": "The DFT code and BoltzTraP2 26.3.1", "known_error": "We have no test on magnets, whose masses depend strongly on the functional."}, "notes": ["A carrier's mass is the harmonic mean over directions.", "The distance to the next band is the least at one k-point, among the states within 0.1 eV of the edge.", "Spin–orbit coupling on its heavy atoms can change the masses markedly.", "The moments are held in their order, which a real crystal may have lost at 300 K. Another order, even of nearly the same energy, can halve or double a heavy mass.", "Coordinates of k are in the reciprocal axes of the conventional cell.", "The remaining notes are on the crystal's structure and ground state.", "r²SCAN can choose the wrong magnetic order, or give one to a crystal that really has none."], "caution": "Some of these results are doubtful; see the notes after them.", "values": {"electron_mass_mₑ": 0.9, "electron_masses_by_direction_mₑ": {"along a": 0.6, "along b": 0.66, "normal to the ab plane": 6.0}, "electron_density_of_states_mass_mₑ": 2.2, "effective_density_of_conduction_states_at_300_K_per_cm3": 8e+19, "conduction_bottom_at": "zone-boundary point k = (0.5, 0.5, −0.5)", "distance_to_the_next_conduction_band_of_its_spin_eV": 0.33, "hole_mass_mₑ": 0.71, "hole_masses_by_direction_mₑ": {"at 5° from the normal to the bc plane": 0.48, "along b": 0.76, "at 5° from c": 1.2}, "hole_density_of_states_mass_mₑ": 0.7, "effective_density_of_valence_states_at_300_K_per_cm3": 1.5e+19, "valence_top_at": "zone-boundary point k = (0, 1, 0)", "distance_to_the_next_valence_band_of_its_spin_eV": 0.38}, "structure": {"cell": {"a": 6.722, "b": 11.648, "c": 7.179, "beta": 108.24}, "sites": [["Na", "2a", 0, 0, 0], ["Na", "4g", 0, 0.3302, 0], ["Mn", "4h", 0, 0.1661, 0.5], ["Ta", "2d", 0, 0.5, 0.5], ["Se", "4i", 0.2517, 0, 0.7145], ["Se", "8j", 0.2319, 0.3396, 0.7148]], "relaxed_in": "r²SCAN", "starting_structure": "a calculated one from the Alexandria database"}, "ground_state": {"method": "r²SCAN", "program": "dft", "energy_above_hull_meV_per_atom": 22, "magnetic_order": "antiferromagnetic"}, "notes_on_the_results": {"notes": ["The gap of these bands, 0.55 eV, is well under HSE06's, 1.12, but HSE06 can overstate the gaps of such compounds, so either may be the nearer.", "The real crystal may be a metal, without these band edges.", "The remaining notes are on the crystal's structure and ground state.", "Without a U, the gap in r²SCAN of a compound with moments on an open d shell can be several times too narrow."]}, "run_times": {"this_property": ["r²SCAN single point with band energies, 6 runs (12 atoms, 160 k-points, spin-polarised): from 26 s (bands at 5 k-points) to 4.0 min (bands at 320 k-points) on 16 vCPUs, summing to 10 min.", "BoltzTraP2, band interpolation and Boltzmann transport (12 atoms, 8 bands, 590 irreducible k-points): 26 s on 4 vCPUs (AMD EPYC).", "Together these used 2.7 vCPU-hours."]}}